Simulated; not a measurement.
{"material": "amorphous Sn₆₅In₂₁Zn₁₄ oxide", "nominal_atomic_percent": {"In": 7.62, "O": 63.7, "Sn": 23.59, "Zn": 5.08}, "how_its_cells_were_made": "The learned potential PET-MAD-S 1.6 cooled 6 melts of about 101 atoms (starting temperature 3300 to 3800 K) at 73 to 84 K/ps, with its pressure corrected to DFT's, to 45% of their starting temperature, and then to 300 K in a few ps. VASP, in r²SCAN+rVV10 without spin, then relaxed each glass's atoms and volume at 0 K. Springs kept the hot anions from pairing. So fast a quench leaves more disorder than a real glass has, and the composition may really crystallise or unmix.", "cell": "Number 2 of 6. One cell's values scatter about the glass's.", "atoms_in_the_cell": {"In": 8, "O": 65, "Sn": 24, "Zn": 5}, "structure": {"method": "A learned potential's quench, last relaxed in r²SCAN+rVV10 by our DFT code.", "cubic_cell_side_angstrom": 10.899, "positions_angstrom": {"In": [[4.98, 5.68, 5.12], [2.09, 5.12, 6.1], [2.36, 3.89, 9.02], [0.45, 9.25, 1.15], [4.31, 10.11, 5.98], [3.46, 8.75, 10.49], [8.01, 0.29, 6.67], [2.01, 8.15, 4.69]], "O": [[5.53, 4.55, 10.39], [5.8, 7.43, 4.12], [1.52, 0.57, 8.43], [3.56, 4.04, 1.8], [6.46, 2.92, 2.12], [1.66, 3.24, 7.09], [2.31, 5.46, 10.29], [4.99, 8.76, 7.32], [1.44, 2.4, 10.25], [10.47, 5.81, 10.23], [0.81, 3.68, 4.66], [6.45, 10.0, 5.54], [2.15, 9.61, 6.27], [9.16, 5.47, 2.89], [6.37, 8.2, 1.45], [8.64, 0.17, 4.54], [0.61, 6.51, 4.95], [1.6, 7.61, 0.5], [8.0, 9.14, 7.6], [7.51, 9.67, 10.16], [3.34, 6.87, 5.86], [9.58, 8.5, 0.26], [7.51, 4.08, 8.2], [8.54, 8.41, 3.0], [8.77, 2.27, 6.32], [6.79, 2.36, 4.87], [3.68, 9.55, 4.02], [1.42, 1.48, 2.25], [8.98, 2.44, 2.7], [5.56, 3.55, 6.66], [3.01, 1.7, 4.15], [6.91, 4.99, 4.55], [10.79, 8.55, 8.66], [4.22, 10.48, 9.55], [6.23, 1.93, 10.38], [5.28, 0.87, 3.56], [2.58, 7.92, 8.75], [9.52, 4.73, 5.95], [0.74, 6.04, 7.53], [4.09, 1.18, 6.53], [3.68, 4.1, 4.68], [0.42, 0.99, 5.98], [6.8, 5.66, 1.87], [0.75, 9.05, 3.29], [10.23, 3.33, 8.44], [10.37, 8.9, 5.87], [8.32, 7.28, 5.34], [1.12, 4.76, 2.26], [3.92, 9.62, 1.51], [7.26, 0.29, 1.58], [3.52, 5.11, 7.77], [9.83, 10.45, 2.11], [8.93, 6.6, 7.99], [4.26, 6.86, 1.03], [3.85, 1.42, 0.99], [5.96, 6.4, 6.86], [3.97, 2.56, 9.34], [9.78, 1.1, 10.9], [6.58, 1.08, 7.96], [8.53, 3.69, 10.9], [1.8, 10.3, 0.02], [5.11, 7.53, 9.61], [2.98, 6.95, 3.14], [7.82, 6.58, 10.16], [9.77, 0.22, 8.09]], "Sn": [[2.51, 5.9, 1.37], [8.03, 9.39, 1.22], [2.11, 3.19, 3.09], [5.87, 2.88, 8.6], [8.78, 8.28, 9.27], [4.61, 8.14, 2.64], [3.5, 0.32, 2.68], [1.0, 6.88, 9.42], [10.64, 2.92, 6.33], [7.6, 3.9, 6.11], [4.79, 2.36, 5.07], [2.85, 0.91, 10.11], [7.33, 1.26, 3.3], [8.96, 4.94, 9.34], [10.07, 6.75, 6.37], [5.01, 3.06, 0.74], [8.11, 4.09, 1.88], [4.18, 7.0, 7.88], [0.45, 10.07, 7.28], [10.74, 1.58, 9.28], [9.86, 9.61, 3.99], [6.04, 6.46, 0.12], [7.63, 6.67, 3.5], [6.76, 8.2, 6.38]], "Zn": [[10.46, 1.41, 1.83], [6.09, 10.67, 9.33], [7.97, 1.56, 0.08], [2.21, 1.38, 6.51], [10.8, 5.18, 3.72]]}}, "density": {"method": "The volume that VASP's r²SCAN+rVV10 gave after the learned potential's quench.", "known_error": "It was 4% from the measured density (root mean square) in 45 oxide glasses and dense films.", "g_per_cm3": 6.59}, "thermal_conductivity": {"method": "Calculated by the harmonic theory of Allen and Feldman, in r²SCAN+rVV10 without spin, by our plane-wave PAW DFT code. That relaxed the cell's atoms again at its volume, to 0.003 eV/Å, and found its force constants by perturbation theory, at 500 eV and Γ. They were interpolated to 4×4×4 wavevectors, with the long-ranged forces of the Born charges. A mode's diffusivity sums its couplings to the others by the heat flux, and we gave that sum's delta function a Gaussian's standard deviation of 1 meV, which is four spacings of the lower half of the modes. The modes have Bose–Einstein statistics, and the structure is frozen at every temperature. Anharmonicity, the long free paths of sound waves, any electrons' heat and a film's interfaces are left out.", "known_error": "It usually reads low, and it failed its check on films. For about 55 bulk oxide glasses at room temperature, it gave a median 0.8 of the measured value, and 0.65 to 1.1 for eight in ten. About a quarter of those were measured as diffusivities, which we multiplied by our own heat capacities. For 19 oxide and nitride films the median was 0.8 too, but that range was 0.5 to 1.6, and it predicted the changes between one laboratory's films no better than assuming none. In–Zn and In–Ga–Zn oxides read 0.45 to 0.75, and no oxide of Hf or Zr could be checked. Other temperatures are nearly unchecked, and the cold values can be much lower still, as Si₃N₄'s was at 100 K.", "at_300_k_w_per_m_k": 0.801, "along_x_y_and_z_at_300_k_w_per_m_k": [0.839, 0.802, 0.763], "by_temperature_w_per_m_k": {"100 K": 0.431, "150 K": 0.576, "200 K": 0.678, "250 K": 0.751, "300 K": 0.801, "400 K": 0.864, "500 K": 0.898, "600 K": 0.919}}, "dielectric_response": {"method": "Perturbation theory in r²SCAN+rVV10 by our DFT code, on a shifted 2×2×2 mesh, with the ions' part from the harmonic modes at Γ. One soft mode can dominate that part in a cell.", "known_error": "These weren't themselves checked against measurements. In 356 oxide cells both constants were a median 2% above those of a method in VASP, whose static constant erred by about 25% against measured oxides. That one was 1.6 to 1.8 times too high for five of nine films with much La or Zr, and only 0.4 to 0.6 of the four highest measured constants, those of Nb₂O₅, SrTa₂O₆, LaLuO₃ and a bismuth borate.", "electronic_dielectric_constant": 4.33, "static_dielectric_constant": 14.4, "mean_born_charges_e": {"In": 3.35, "O": -2.09, "Sn": 4.09, "Zn": 2.18}}, "run_times": ["r²SCAN+rVV10 relaxation, perturbation theory with a field and Allen–Feldman sums in our DFT code (102 atoms): 706 s on 16 vCPUs (AMD EPYC)."]}